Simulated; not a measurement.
{"property": "adsorption energy beyond DFT", "adsorbate": "CO", "adsorbate_name": "carbon monoxide", "adsorbate_formula": "CO", "surface": "bare monoclinic ZrO₂(-111)", "series": ["Adsorption of light diatomic gases on bare monoclinic ZrO₂(-111), changing the molecule", "Adsorption of CO on bare oxides, changing the oxide", "Adsorption of CO on monoclinic ZrO₂(-111), changing how the surface is ended"], "definition": "The energy of the slab with one adsorbate, less those of the relaxed clean slab and the free adsorbate, so that a negative one means binding. It has no zero-point, thermal or spin–orbit term.", "slab": "The slab was cut from the bulk crystal, with 3 trilayers, of which the lowest is held. Its back is bare and relaxed. Its cell has 72 O and 36 Zr, and one adsorbate on one side, which is 0.75 per nm².", "structures": "A value beyond DFT is from single points in our DFT code on r²SCAN+rVV10's lattice and structures, and not at its own minimum. The structure with the adsorbate is the lowest found in which it stays whole, from poses that learned potentials proposed. Its C is bonded to 1 Zr of the surface.", "methods": {"RPA": "Exact exchange and the RPA's correlation on PBEsol's orbitals, with PAW, cutoffs of 570 eV for the orbitals and 200 eV for the response, and our DFT code's own corrections for that cutoff and for the mesh. It takes the whole slab, without spin, in a cell 22 Å high, with the Γ point, and the free adsorbate in a box. rSE adds renormalised single excitations.", "the functionals": "Plane-wave PAW DFT in our DFT code, with a dipole correction and Gaussian smearing of 0.01 eV, extrapolated to none. r²SCAN+rVV10 relaxed the slabs at a cutoff of 570 eV with the Γ point. rev-vdW-DF2, RPBE-D3, HSE06-D3 and ωB97M-V are self-consistent single points on those structures, at 510 eV (570 for ωB97M-V). D3 is the dftd3 library's, with zero damping for RPBE and Becke–Johnson damping for HSE06. VASP 6.6.1 repeated the main single points at 600 eV, from two starts of the spins and with a free moment. The free adsorbate is in a box, at Γ. Our DFT code's cutoffs are the middle of a smooth edge, and its single points have its search for lower electronic states. The slab's runs have no spin, and that with the adsorbate was tested for a magnetic state."}, "known_errors": {"beyond DFT": "This sort of face and adsorbate is unchecked against measurements. Against 13 measured energies of small molecules on bare TiO₂, RPA+rSE erred by 0.23 eV (29%) on average, nearly all by binding too strongly, which missed our marks; RPA erred by 0.06 eV (8%) on average, which met our marks; r²SCAN+rVV10 erred by 0.14 eV (18%) in the same cases. rSE can overshoot in bonds to a metal with an empty d shell. In 76 adsorptions on covalent faces, mostly weak ones (with a median of 0.4 eV), correcting a cluster to CCSD(T) moved RPA+rSE by 0.03 eV (6%) on average, and the RPA alone lay 0.09 eV (17%) from the result. In tests of convergence alone, a finer mesh or a higher response cutoff moved the RPA by 0.01 eV (1%) on average.", "the functionals": "Against 25 measured energies of small molecules on bare MgO, TiO₂ and ZnO, r²SCAN+rVV10 passed our check. It missed them by 0.12 eV on average (20% of their mean), always binding too strongly, and changes between like cases by 0.08 eV (23%). The other methods' errors in the energies were 9% in rev-vdW-DF2, 17% in RPBE-D3, 24% in HSE06-D3 and 19% in ωB97M-V. In 76 adsorptions of molecules on silicon and, less often, its oxide and nitride, mostly weak ones, the mean differences from our values corrected to CCSD(T) were 8% (0.05 eV) for r²SCAN+rVV10, 10% for rev-vdW-DF2, 12% for ωB97M-V, 15% for RPBE-D3 and 17% for HSE06-D3. In 70 random cases, two searches that were at least as thorough as this one differed by over 0.05 eV in five (by up to 1.2 eV, or about 50%), and in a sixth only one of them found a minimum with the molecule whole. So a lower structure is missed in a few per cent or more. In 25 cases, 1.3 to 2 times the area moved the energy by 0.02 eV on average (1%), and 0.19 at most. In 27 cases on nine crystalline faces, a slab half as thick again moved it by 0.01 eV on average (1%) and 0.08 at most, but on rutile TiO₂(110) the thickness moved it by up to 0.3 eV (12%)."}, "adsorption_energy_eV": {"RPA+rSE": -0.56, "RPA": -0.39, "r²SCAN+rVV10": -0.56, "rev-vdW-DF2": -0.5, "RPBE-D3": -0.39, "HSE06-D3": -0.54, "ωB97M-V": -0.51}, "agreement": "All the methods agree on the sign.", "parts_of_RPA+rSE_eV": {"without_correlation": 0.15, "RPA_correlation": -0.54, "single_excitations": -0.17}, "structure": {"about": "In Å, from the slab's nearest atom, with z along the outward normal.", "cell_ang": [[11.97, 0.0, 0.0], [-4.981, 11.115, 0.0], [0.0, 0.0, 26.0]], "adsorbate": ["C 0.57 0.45 2.45", "O 0.86 0.79 3.48"], "nearest_atoms_of_the_slab": ["Zr 0.00 0.00 0.00", "O -0.62 2.12 0.59", "O 2.04 0.58 -0.08", "O -1.20 -1.56 0.67", "O 1.26 -1.76 0.19", "O 2.13 3.05 1.11", "Zr 3.18 -1.23 -0.33", "O -2.03 0.47 -0.82", "Zr 0.62 3.97 0.20", "Zr 3.25 2.26 -0.33"]}, "run_times": ["the RPA on PBEsol's orbitals, in our DFT code (110 atoms): 57 s on one H200.", "the RPA on PBEsol's orbitals, in our DFT code (108 atoms): 62 s on one H100.", "the RPA on PBEsol's orbitals, for the free adsorbate, in our DFT code (2 atoms): 14 s on one H200."]}